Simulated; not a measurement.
{"material": "K₀.₅Na₀.₅Ta₀.₅Nb₀.₅O₃/La₀.₅Y₀.₅ScO₃ on KSbO₃(001)", "family": "junctions of perovskite oxides", "design": {"substrate": "KSbO3", "face": "001", "first": "K0.5Na0.5Ta0.5Nb0.5O3", "second": "La0.5Y0.5ScO3"}, "junction": "K₀.₅Na₀.₅Ta₀.₅Nb₀.₅O₃/La₀.₅Y₀.₅ScO₃ on KSbO₃(001)", "structure": "perovskite", "substrate": "KSbO₃", "face": "(001)", "method": {"program": "dft", "version": "0.2.0 for most permittivities and relaxations of superlattices", "settings": "PAW at 520 eV. Each layer is relaxed in r²SCAN as a strained bulk crystal. Its band edges are those of a dielectric-dependent hybrid, which is PBE0 with its share of exact exchange set once to the inverse of the layer's electronic permittivity in r²SCAN. r²SCAN adds the shifts from a finer k-mesh and from spin–orbit coupling. The potentials at the atoms of an r²SCAN superlattice line up the two layers, whose middles are held while the interfaces relax, and the barriers are the mean of its two interfaces'."}, "check_against_measurements": {"summary": "The barrier for holes was compared with five measured junctions (Schafranek et al., 2011; Treske et al., 2015; Baniecki et al., 2017; Kim et al., 2019; Hoffmann et al., 2026), which are too few for a verdict. Two of the five are photoemission values that their authors think 0.3 and 0.4 eV too small, and two more junctions were left out since laboratories disagree. Its mean error was 0.58 eV in a value, more than the measured values' mean size of 0.34 eV, and 0.43 eV in a change between two junctions, which beats predicting no change (0.73 eV) only through one of the five. Two barriers calculated as 1.1 eV were measured as 0.16 and 0.30 eV, and one calculated as −0.54 eV as 0.15 eV. HSE06, which hadn't been chosen beforehand, did better on the same five, with 0.37 eV in a value and 0.16 eV in a change. The barrier for electrons did worse than predicting no change, with a mean error of 1.2 eV on six junctions, whose values were derived from valence offsets and gaps, or from tunnelling fits that their authors call underestimates (Kim et al., 2017 and 2019; Cho et al., 2021). Alloys and the gaps are unchecked.", "properties": {"barrier for holes": {"bar": "missed, with too few cases, an error in a change of 0.43 eV, against a bar of 0.35 and 0.73 for predicting no change, and an error in a value of 0.58 eV, against a bar of 0.17", "least_change_taken_as_resolved": "0.75 eV"}}, "failed": {"barrier for electrons": "an error in a change of 0.83 eV, against a bar of 0.13 and 0.27 for predicting no change"}}, "warnings": "An alloy is one small ordered cell, the interfaces are undoped, and the atoms don't vibrate. Whether a layer could be grown, or would relax its strain, separate or take another structure, is untested. Each bulk layer keeps a centre of inversion, so a ferroelectric is calculated unpolarised. The superlattice's free planes can polarise. In five junctions with a titanate, barring their moves in the plane changed the r²SCAN line-up by up to 0.05 eV. Relaxed in the DFT code's r²SCAN, eleven alloys' lattice constants lay from 0.1% below to 0.8% above the interpolated ones, so an alloy's strains can be out by that much. Two B cations in equal amounts are in rock-salt order, whose gap may be far from a random alloy's. The layers share an AO plane at one interface and a BO₂ plane at the other, and the barriers are the mean of the two. Those planes leave no charge even where the cations' valences differ, so any electron gas is left out.", "definitions": "The barrier for electrons is the second layer's conduction edge less the first's, and that for holes is the first's valence edge less the second's. Of the four methods, the last is the result, and the only one that the check against measurements speaks of. The substrate only sets the lattice in the plane. Strain is positive under tension, against a lattice that in an alloy is interpolated linearly between calculated ones.", "barriers_from_the_first_layer_into_the_second_eV": {"r²SCAN": {"electrons": 2.408, "holes": -0.147}, "HSE06": {"electrons": 2.769, "holes": -0.128}, "dielectric-dependent hybrid": {"electrons": 2.809, "holes": 0.034}, "that hybrid with spin–orbit coupling": {"electrons": 2.894, "holes": 0.028}}, "calculated_alignment": "between straddling and staggered, as one barrier is under 0.1 eV", "layers": [{"material": "K₀.₅Na₀.₅Ta₀.₅Nb₀.₅O₃", "is_an_ordered_model_of_an_alloy": true, "strains_along_the_cell_vectors_in_the_plane_percent": [0.66, 0.66], "principal_strains_in_the_plane_percent": [0.66, 0.66], "strain_along_the_growth_percent": 0.84, "mean_bonds_A": {"Ta–O": 1.982, "Nb–O": 1.984}, "mean_B_O_B_angles_degrees": {"in the plane": 179.0, "across the plane": 179.9}, "electronic_permittivity_r2scan": 5.16, "share_of_exact_exchange": 0.194, "orbitals_of_the_edges_r2scan": {"valence": {"O 2p": 1.0}, "conduction": {"Ta 5d": 0.426, "Nb 4d": 0.569}}, "gap_eV": {"r²SCAN": 2.322, "HSE06": 3.242, "dielectric-dependent hybrid": 3.505, "that hybrid with spin–orbit coupling": 3.421}, "structure_before_relaxing_A": {"symbols": ["O", "O", "O", "O", "O", "O", "O", "O", "O", "O", "O", "O", "Ta", "Nb", "Nb", "Ta", "K", "Na", "K", "Na"], "cell": [[5.606, 0.0, 0.0], [0.0, 5.606, 0.0], [0.0, 0.0, 7.844769]], "positions": [[1.26135, 1.54165, -0.196113], [4.06435, 1.26135, 0.196113], [1.54165, 4.34465, -0.196113], [4.34465, 4.06435, 0.196113], [0.280309, 0.0, 1.961192], [2.522691, 2.803, 1.961192], [1.26135, 1.54165, 4.118498], [4.06435, 1.26135, 3.726272], [1.54165, 4.34465, 4.118498], [4.34465, 4.06435, 3.726272], [-0.280309, 0.0, 5.883577], [3.083309, 2.803, 5.883577], [0.0, 0.0, 0.0], [2.803, 2.803, 0.0], [0.0, 0.0, 3.922385], [2.803, 2.803, 3.922385], [2.803, 0.0, 1.961192], [0.0, 2.803, 1.961192], [2.803, 0.0, 5.883577], [0.0, 2.803, 5.883577]]}, "structure_after_relaxing_A": {"symbols": ["O", "O", "O", "O", "O", "O", "O", "O", "O", "O", "O", "O", "Ta", "Nb", "Nb", "Ta", "K", "Na", "K", "Na"], "cell": [[5.606, 0.0, 0.0], [0.0, 5.606, 0.0], [4e-05, 3.8e-05, 7.942495]], "positions": [[1.389294, 1.412557, 7.941606], [4.217589, 1.413353, -0.000567], [1.388451, 4.192685, 7.943062], [4.216746, 4.193482, 0.000889], [0.000211, 0.001221, 1.984282], [2.802738, 2.80212, 1.986957], [1.390593, 1.413673, 3.972143], [4.216458, 1.414693, 3.971818], [1.389583, 4.191345, 3.970677], [4.215447, 4.192365, 3.970351], [5.605829, -0.001183, 5.958213], [2.803302, 2.803918, 5.955537], [-0.0, 0.0, 0.0], [2.803, 2.803, 0.0], [2e-05, 1.9e-05, 3.971247], [2.80302, 2.803019, 3.971247], [2.803052, -3.9e-05, 1.985634], [5e-05, 2.802853, 1.985536], [2.802988, 7.7e-05, 5.956861], [-1e-05, 2.803185, 5.956959]]}}, {"material": "La₀.₅Y₀.₅ScO₃", "is_an_ordered_model_of_an_alloy": true, "strains_along_the_cell_vectors_in_the_plane_percent": [-0.83, -0.83], "principal_strains_in_the_plane_percent": [-0.83, -0.83], "strain_along_the_growth_percent": 1.02, "mean_bonds_A": {"Sc–O": 2.097}, "mean_B_O_B_angles_degrees": {"in the plane": 144.6, "across the plane": 143.2}, "electronic_permittivity_r2scan": 4.5, "share_of_exact_exchange": 0.222, "orbitals_of_the_edges_r2scan": {"valence": {"O 2p": 0.953, "La 5p": 0.012, "La 5d": 0.012, "Y 4d": 0.014}, "conduction": {"O 2p": 0.039, "Sc 3d": 0.686, "La 5d": 0.103, "La 4f": 0.15, "Y 4d": 0.021}}, "gap_eV": {"r²SCAN": 4.583, "HSE06": 5.884, "dielectric-dependent hybrid": 6.348, "that hybrid with spin–orbit coupling": 6.343}, "structure_before_relaxing_A": {"symbols": ["O", "O", "O", "O", "O", "O", "O", "O", "O", "O", "O", "O", "Sc", "Sc", "Sc", "Sc", "La", "Y", "La", "Y"], "cell": [[5.606, 0.0, 0.0], [0.0, 5.606, 0.0], [0.0, 0.0, 8.03515]], "positions": [[1.26135, 1.54165, -0.200867], [4.06435, 1.26135, 0.200867], [1.54165, 4.34465, -0.200867], [4.34465, 4.06435, 0.200867], [0.280316, 0.0, 2.008788], [2.522684, 2.803, 2.008788], [1.26135, 1.54165, 4.218443], [4.06435, 1.26135, 3.816708], [1.54165, 4.34465, 4.218443], [4.34465, 4.06435, 3.816708], [-0.280316, 0.0, 6.026363], [3.083316, 2.803, 6.026363], [0.0, 0.0, 0.0], [2.803, 2.803, 0.0], [0.0, 0.0, 4.017575], [2.803, 2.803, 4.017575], [2.803, 0.0, 2.008788], [0.0, 2.803, 2.008788], [2.803, 0.0, 6.026363], [0.0, 2.803, 6.026363]]}, "structure_after_relaxing_A": {"symbols": ["O", "O", "O", "O", "O", "O", "O", "O", "O", "O", "O", "O", "Sc", "Sc", "Sc", "Sc", "La", "Y", "La", "Y"], "cell": [[5.606, 0.0, 0.0], [0.0, 5.606, 0.0], [0.0, 0.0, 8.076896]], "positions": [[1.098809, 1.711247, 7.547696], [3.934976, 1.133169, 0.441156], [1.671024, 4.472831, 7.63574], [4.507191, 3.894753, 0.5292], [0.545253, 0.307781, 2.019224], [2.101245, 2.95339, 2.019224], [1.098809, 1.711247, 4.567648], [3.934976, 1.133169, 3.597292], [1.671024, 4.472831, 4.479604], [4.507191, 3.894753, 3.509248], [5.060747, -0.307781, 6.057672], [3.504755, 2.65261, 6.057672], [-0.0, -0.0, -0.0], [2.803, 2.803, -0.0], [-0.0, -0.0, 4.038448], [2.803, 2.803, 4.038448], [2.857074, -0.255423, 2.019224], [-0.098004, 2.520748, 2.019224], [2.748926, 0.255423, 6.057672], [0.098004, 3.085252, 6.057672]]}}], "superlattice": {"thicknesses_A": {"K₀.₅Na₀.₅Ta₀.₅Nb₀.₅O₃": 21.8, "La₀.₅Y₀.₅ScO₃": 26.2}, "atoms_held": [1, 3, 6, 8, 11, 14, 17, 20, 23, 26, 29, 31, 34, 36, 39, 42, 45, 48, 51, 53, 56, 59, 63, 66, 70, 73, 76, 79, 82, 85, 89, 92, 95, 98, 102, 105, 108, 111, 115, 118], "structure_before_relaxing_A": {"symbols": ["O", "O", "O", "O", "O", "O", "O", "O", "O", "O", "O", "O", "O", "O", "O", "O", "O", "O", "O", "O", "O", "O", "O", "O", "O", "O", "O", "O", "O", "O", "O", "O", "O", "Ta", "Ta", "Ta", "Nb", "Nb", "Nb", "Nb", "Nb", "Ta", "Ta", "Ta", "K", "K", "K", "Na", "Na", "Na", "K", "K", "Na", "Na", "Na", "O", "O", "O", "O", "O", "O", "O", "O", "O", "O", "O", "O", "O", "O", "O", "O", "O", "O", "O", "O", "O", "O", "O", "O", "O", "O", "O", "O", "O", "O", "O", "O", "O", "O", "O", "O", "O", "O", "O", "Sc", "Sc", "Sc", "Sc", "Sc", "Sc", "Sc", "Sc", "Sc", "Sc", "Sc", "Sc", "Sc", "La", "La", "La", "Y", "Y", "Y", "La", "La", "La", "La", "Y", "Y", "Y"], "cell": [[5.606, 0.0, 0.0], [0.0, 5.606, 0.0], [0.00011, 0.000104, 48.091773]], "positions": [[1.389364, 1.412623, 48.090884], [1.389294, 1.412557, 7.941606], [1.389334, 1.412595, 15.884101], [4.217629, 1.413391, 7.941928], [4.217669, 1.413429, 15.884423], [1.388411, 4.192647, 0.000567], [1.388451, 4.192685, 7.943062], [1.388491, 4.192723, 15.885557], [4.216786, 4.19352, 7.943384], [4.216826, 4.193558, 15.885879], [0.000211, 0.001221, 1.984282], [0.000251, 0.001259, 9.926777], [0.000291, 0.001297, 17.869272], [2.802738, 2.80212, 1.986957], [2.802778, 2.802158, 9.929452], [2.802818, 2.802196, 17.871947], [1.390593, 1.413673, 3.972143], [1.390633, 1.413711, 11.914638], [1.390673, 1.413749, 19.857133], [4.216458, 1.414693, 3.971818], [4.216498, 1.414731, 11.914313], [4.216538, 1.414769, 19.856808], [1.389583, 4.191345, 3.970677], [1.389623, 4.191383, 11.913172], [1.389663, 4.191421, 19.855667], [4.215447, 4.192365, 3.970351], [4.215487, 4.192403, 11.912846], [4.215527, 4.192441, 19.855341], [5.605829, 5.604817, 5.958213], [5.605869, 5.604855, 13.900708], [2.803302, 2.803918, 5.955537], [2.803342, 2.803956, 13.898032], [2.803382, 2.803994, 21.840527], [-0.0, -0.0, 0.0], [4e-05, 3.8e-05, 7.942495], [8e-05, 7.6e-05, 15.88499], [2.80304, 2.803038, 7.942495], [2.80308, 2.803076, 15.88499], [2e-05, 1.9e-05, 3.971247], [6e-05, 5.7e-05, 11.913742], [0.0001, 9.5e-05, 19.856237], [2.80302, 2.803019, 3.971247], [2.80306, 2.803057, 11.913742], [2.8031, 2.803095, 19.856237], [2.803052, 5.605961, 1.985634], [2.803092, 5.605999, 9.928129], [2.803132, 5.606037, 17.870624], [5e-05, 2.802853, 1.985536], [9e-05, 2.802891, 9.928031], [0.00013, 2.802929, 17.870526], [2.802988, 7.7e-05, 5.956861], [2.803028, 0.000115, 13.899356], [5.60599, 2.803185, 5.956959], [5.60603, 2.803223, 13.899454], [7e-05, 2.803261, 21.841949], [1.098919, 1.711351, 23.331885], [1.098919, 1.711352, 31.408781], [1.098919, 1.711352, 39.485677], [3.935086, 1.133273, 24.302241], [3.935086, 1.133273, 32.379137], [3.935086, 1.133273, 40.456033], [3.934976, 1.133169, 0.441156], [1.671134, 4.472936, 23.419929], [1.671134, 4.472936, 31.496825], [1.671134, 4.472936, 39.573721], [4.507301, 3.894858, 24.390285], [4.507301, 3.894858, 32.467181], [4.507301, 3.894858, 40.544077], [4.507191, 3.894753, 0.5292], [0.545363, 0.307885, 25.880309], [0.545363, 0.307885, 33.957205], [0.545363, 0.307885, 42.034101], [2.101355, 2.953494, 25.880309], [2.101355, 2.953494, 33.957205], [2.101355, 2.953495, 42.034101], [1.098919, 1.711352, 28.428733], [1.098919, 1.711352, 36.505629], [1.098919, 1.711352, 44.582525], [3.935086, 1.133273, 27.458377], [3.935086, 1.133273, 35.535273], [3.935086, 1.133273, 43.612169], [1.671134, 4.472936, 28.340689], [1.671134, 4.472936, 36.417585], [1.671134, 4.472936, 44.494481], [4.507301, 3.894858, 27.370333], [4.507301, 3.894858, 35.447229], [4.507301, 3.894858, 43.524125], [5.060857, 5.298323, 21.841861], [5.060857, 5.298324, 29.918757], [5.060857, 5.298323, 37.995653], [5.060857, 5.298323, 46.072549], [3.504865, 2.652714, 29.918757], [3.504865, 2.652714, 37.995653], [3.504865, 2.652714, 46.072549], [0.00011, 0.000104, 23.861085], [0.00011, 0.000104, 31.937981], [0.00011, 0.000104, 40.014877], [2.80311, 2.803104, 23.861085], [2.80311, 2.803104, 31.937981], [2.80311, 2.803104, 40.014877], [2.803, 2.803, 0.0], [0.00011, 0.000104, 27.899533], [0.00011, 0.000104, 35.976429], [0.00011, 0.000104, 44.053325], [2.80311, 2.803104, 27.899533], [2.80311, 2.803104, 35.976429], [2.80311, 2.803104, 44.053325], [2.857184, 5.350681, 25.880309], [2.857184, 5.350682, 33.957205], [2.857184, 5.350682, 42.034101], [5.508106, 2.520852, 25.880309], [5.508106, 2.520852, 33.957205], [5.508106, 2.520852, 42.034101], [2.749036, 0.255527, 21.841861], [2.749036, 0.255527, 29.918757], [2.749036, 0.255527, 37.995653], [2.749036, 0.255527, 46.072549], [0.098114, 3.085357, 29.918757], [0.098114, 3.085356, 37.995653], [0.098114, 3.085357, 46.072549]]}, "structure_after_relaxing_A": {"symbols": ["O", "O", "O", "O", "O", "O", "O", "O", "O", "O", "O", "O", "O", "O", "O", "O", "O", "O", "O", "O", "O", "O", "O", "O", "O", "O", "O", "O", "O", "O", "O", "O", "O", "Ta", "Ta", "Ta", "Nb", "Nb", "Nb", "Nb", "Nb", "Ta", "Ta", "Ta", "K", "K", "K", "Na", "Na", "Na", "K", "K", "Na", "Na", "Na", "O", "O", "O", "O", "O", "O", "O", "O", "O", "O", "O", "O", "O", "O", "O", "O", "O", "O", "O", "O", "O", "O", "O", "O", "O", "O", "O", "O", "O", "O", "O", "O", "O", "O", "O", "O", "O", "O", "O", "Sc", "Sc", "Sc", "Sc", "Sc", "Sc", "Sc", "Sc", "Sc", "Sc", "Sc", "Sc", "Sc", "La", "La", "La", "Y", "Y", "Y", "La", "La", "La", "La", "Y", "Y", "Y"], "cell": [[5.606, 0.0, 0.0], [0.0, 5.606, 0.0], [0.00011, 0.000104, 48.091773]], "positions": [[1.151897, 1.521481, 47.594228], [1.389294, 1.412557, 7.941606], [1.35123, 1.437371, 15.802932], [4.217629, 1.413391, 7.941928], [4.186674, 1.409122, 15.919208], [1.576926, 4.38431, -0.462753], [1.388451, 4.192685, 7.943062], [1.368192, 4.198005, 15.85631], [4.216786, 4.19352, 7.943384], [4.19937, 4.195529, 15.948164], [0.185397, 0.093296, 1.948446], [0.000251, 0.001259, 9.926777], [0.12362, 0.071033, 17.863945], [2.5584, 2.772543, 2.044808], [2.802778, 2.802158, 9.929452], [2.600772, 2.75281, 17.864534], [1.338285, 1.437234, 4.091906], [1.390633, 1.413711, 11.914638], [1.319532, 1.475473, 20.105794], [4.17838, 1.379124, 3.915647], [4.216498, 1.414731, 11.914313], [4.053639, 1.192703, 19.765206], [1.377414, 4.214975, 4.035992], [1.389623, 4.191383, 11.913172], [1.64679, 4.365417, 20.048675], [4.224702, 4.17947, 3.879704], [4.215487, 4.192403, 11.912846], [4.444816, 3.977939, 19.538585], [5.558151, 5.588558, 5.962896], [5.605869, 5.604855, 13.900708], [2.818691, 2.816338, 5.966257], [2.803342, 2.803956, 13.898032], [3.216807, 2.789467, 21.745191], [-0.033257, -0.026464, 0.036138], [4e-05, 3.8e-05, 7.942495], [0.05771, 0.00042, 15.881432], [2.80304, 2.803038, 7.942495], [2.844103, 2.792185, 15.88713], [0.084284, 0.004775, 4.011205], [6e-05, 5.7e-05, 11.913742], [-0.005323, 0.069976, 19.865303], [2.87129, 2.794237, 3.933569], [2.80306, 2.803057, 11.913742], [2.906782, 2.907262, 19.848421], [2.833161, 5.555527, 2.03013], [2.803092, 5.605999, 9.928129], [2.816357, 5.60294, 17.816999], [0.092658, 2.784348, 2.12688], [9e-05, 2.802891, 9.928031], [0.101213, 2.825314, 17.730856], [2.826662, -0.00072, 5.967306], [2.803028, 0.000115, 13.899356], [5.684406, 2.813081, 5.996272], [5.60603, 2.803223, 13.899454], [0.031606, 2.958071, 21.955529], [1.231305, 1.585748, 23.372549], [1.098919, 1.711352, 31.408781], [1.09851, 1.71068, 39.481268], [3.973184, 1.120102, 24.171356], [3.935086, 1.133273, 32.379137], [3.939889, 1.140245, 40.463438], [3.992965, 1.028777, 0.017013], [1.80757, 4.554097, 23.584093], [1.671134, 4.472936, 31.496825], [1.66958, 4.474059, 39.577137], [4.507971, 3.898819, 24.424501], [4.507301, 3.894858, 32.467181], [4.503062, 3.899969, 40.543746], [4.634234, 3.861766, 0.185369], [0.533402, 0.30118, 25.88986], [0.545363, 0.307885, 33.957205], [0.53878, 0.314661, 42.030223], [2.109935, 2.931501, 25.892638], [2.101355, 2.953494, 33.957205], [2.095056, 2.937369, 42.021133], [1.111213, 1.708854, 28.438074], [1.098919, 1.711352, 36.505629], [1.07858, 1.710545, 44.608215], [3.955726, 1.153966, 27.436632], [3.935086, 1.133273, 35.535273], [3.915023, 1.106281, 43.647141], [1.672951, 4.47192, 28.344361], [1.671134, 4.472936, 36.417585], [1.698469, 4.497879, 44.413423], [4.512529, 3.901095, 27.381522], [4.507301, 3.894858, 35.447229], [4.506185, 3.884489, 43.526196], [5.248966, 5.387241, 21.738584], [5.060571, 5.301327, 29.922138], [5.060857, 5.298323, 37.995653], [5.15525, 5.301125, 46.077316], [3.509909, 2.650556, 29.922747], [3.504865, 2.652714, 37.995653], [3.436246, 2.702324, 46.037373], [0.060207, -0.042948, 23.890566], [0.00011, 0.000104, 31.937981], [-0.002084, 0.003335, 40.008603], [2.765022, 2.795158, 23.892773], [2.80311, 2.803104, 31.937981], [2.801312, 2.801295, 40.009293], [2.877903, 2.813585, 0.014539], [0.005801, 0.00369, 27.901843], [0.00011, 0.000104, 35.976429], [0.013147, -0.013159, 44.026991], [2.811554, 2.808423, 27.903465], [2.80311, 2.803104, 35.976429], [2.777042, 2.793432, 44.040783], [2.878547, 5.361448, 25.851127], [2.857184, 5.350682, 33.957205], [2.85485, 5.341643, 42.033878], [5.509617, 2.524719, 25.886058], [5.508106, 2.520852, 33.957205], [5.500739, 2.524309, 42.024774], [2.762451, 0.238046, 21.970722], [2.74873, 0.256294, 29.917676], [2.749036, 0.255527, 37.995653], [2.763781, 0.224141, 46.030263], [0.101585, 3.087398, 29.914463], [0.098114, 3.085356, 37.995653], [0.044481, 3.037674, 46.136295]]}}, "run_times": ["r²SCAN relaxation of a strained layer in the DFT code, 4 runs (20 atoms): 39 to 215 s each on 16 vCPUs (AMD EPYC, Intel Xeon).", "r²SCAN bands and permittivity of a strained layer in the DFT code, 2 runs (20 atoms): 87 to 169 s each on 16 vCPUs (AMD EPYC, Intel Xeon).", "r²SCAN, HSE06, dielectric-dependent hybrid and spin–orbit levels of a strained layer in the DFT code, 2 runs (20 atoms): 131 to 166 s each on 16 vCPUs (AMD EPYC).", "r²SCAN relaxation of the superlattice (120 atoms): 386 s on 16 vCPUs (Intel Xeon)."]}